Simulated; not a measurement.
{"formula": "NaAlSiO4", "space_group": "P2_13", "property": "Bader charges", "method": {"name": "r²SCAN, with Bader's analysis of the density", "program": "our DFT code", "known_error": "In our tests on over 100 crystals, our DFT code's and VASP's mean charges of an element differed by 0.01 e in the median, and by about 0.3 e at most, in perchlorates, where our DFT code's match a calculation with all the electrons."}, "notes": ["A Bader charge is not an oxidation state: in a salt it's usually smaller, and in an alloy it also counts how the atoms share the space.", "Our own script averages the atoms' charges, and gives any maximum of the density on a bond between two like atoms of a non-metal or metalloid to those atoms.", "The remaining notes are on the crystal's structure and ground state.", "A real form can lie above another if it is made at high pressure or temperature. DFT can also misrank two forms, as r²SCAN puts rutile above anatase, and hcp Co above bcc.", "The gap in r²SCAN is typically 20 to 30% too narrow, by our tests."], "caution": "The crystal's structure or ground state is in some doubt; see the notes after the results.", "structure": {"cell": {"a": 7.335}, "sites": [["Na", "4a", 0.2732, 0.2732, 0.2732], ["Al", "4a", 0.7843, 0.7843, 0.7843], ["Si", "4a", 0.5226, 0.5226, 0.5226], ["O", "4a", 0.6486, 0.6486, 0.6486], ["O", "12b", 0.0277, 0.372, 0.8343]], "relaxed_in": "r²SCAN", "starting_structure": "a calculated one from the Materials Project"}, "values": {"mean_charges_e": {"Na": 0.9, "Al": 2.59, "Si": 3.34, "O": -1.71}, "mean_basin_volumes_Å3": {"Na": 9.5, "Al": 3.5, "Si": 2.7, "O": 19.5}}, "ground_state": {"method": "r²SCAN", "program": "our DFT code", "energy_above_hull_meV_per_atom": 18, "magnetic_order": "none"}, "notes_on_the_results": {"notes": ["The basins leave out 5% of the cell, where the density is under 0.001 electrons per bohr³.", "The remaining notes are on the crystal's structure and ground state.", "The crystal lies 18 meV per atom above another structure of this formula, a measured one (COD 2100988) in space group Pca2_1."]}, "run_times": {"this_property": ["Our DFT code, r²SCAN single point with Bader charges (28 atoms, 5×5×5 k-mesh): 32 s on 4 vCPUs (AMD EPYC)."]}}